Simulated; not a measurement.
{"formula": "Fe3Ru", "space_group": "P4/mmm", "property": "electric field gradients and quadrupole couplings", "method": {"name": "r²SCAN", "program": "dft", "known_error": "In our tests on 74 crystals, none a known magnet or with a U, 83 quadrupole couplings lay typically 10% from the measured ones, but small ones can be far off, and in four salts with nearly degenerate d orbitals Fe's Mössbauer splittings were mostly 1.6 to 3 times too large."}, "notes": ["The gradients are for atoms at rest. Vzz is the tensor's principal value of largest size. A coupling is the size of eQVzz/h, for the isotope's tabulated quadrupole moment Q (Stone, IAEA, INDC(NDS)-0833, 2021). A site's number counts its element's sites in the structure's order.", "The gradients are those of the magnetic state, whose order, uneven filling of the orbitals or slight distortion can give a site a gradient or an asymmetry that the structure's symmetry forbids. Where it makes a site's atoms differ, the largest is given. An NQR line leaves out the hyperfine field of that order, which would split it.", "The remaining notes are on the crystal's structure and ground state.", "r²SCAN puts the magnetic metals Cr, Fe and Co too low in energy beside many of their compounds, so one that has been made can seem unstable, most of all where that element is among its competing phases.", "r²SCAN can give a metal moments that are too large, or that the real one lacks, and can choose the wrong order."], "caution": "Some of these results are doubtful; see the notes after them.", "values": {"sites": {"Fe1": {"Vzz_1e21_V_per_m2": -0.17, "asymmetry": 0.0}, "Fe2": {"Vzz_1e21_V_per_m2": -0.07, "asymmetry": 0.0}, "Ru": {"Vzz_1e21_V_per_m2": -4.62, "asymmetry": 0.0, "Vzz_axis": "along c", "isotope": "101Ru", "quadrupole_coupling_size_MHz": 51.4, "highest_NQR_line_MHz": 15.4}}}, "structure": {"cell": {"a": 2.906, "c": 5.873}, "sites": [["Fe", "1a", 0, 0, 0], ["Fe", "2h", 0.5, 0.5, 0.2438], ["Ru", "1b", 0, 0, 0.5]], "relaxed_in": "r²SCAN", "starting_structure": "a calculated one from the Alexandria database"}, "ground_state": {"method": "r²SCAN", "program": "dft", "energy_above_hull_meV_per_atom": 16, "magnetic_order": "ferromagnetic"}, "notes_on_the_results": {"notes": ["By Löwdin's projections, Ru's d orbitals hold 7.48 electrons, and dxy + dx²−y² − (dxz + dyz)/2 − dz² is −0.16, with z along the axis of Vzz. These counts move charge from anions to cations, so they compare only between sites with like neighbours, and to about 0.03 electron. A positive imbalance makes Vzz more positive, but uneven p orbitals, which aren't counted, often outweigh it.", "At Fe1 and Fe2, a coarser mesh of k-points may change the gradient by up to a quarter, or by 0.04 × 10²¹ V/m² where it is small."]}, "run_times": {"this_property": ["r²SCAN single point with electric field gradients, 2 runs (4 atoms, spin-polarised): 35 s (7,938 k-points) and 1.7 min (20,384 k-points) on 16 vCPUs (Intel Xeon).", "r²SCAN single point (4 atoms, 4,096 k-points, spin-polarised): 68 s on 4 vCPUs (AMD EPYC).", "Together these used 41 vCPU-minutes."]}}